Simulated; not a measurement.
{"material": "Pm-3m Sc₃InN(100) on Cmcm NiB(010)", "family": "joints between two conductors", "design": {"substrate": "NiB", "film": "Sc3InN", "fit": 1}, "method": "One abrupt interface between two stoichiometric slabs in vacuum, at 0 K, with the film strained to the substrate. Indices are on the axes of each space group's standard setting. Each crystal was relaxed beforehand in r²SCAN+rVV10 in VASP. The learned potential PET-MAD ranked its faces and endings, and with D3 chose the arrangement, and but for magnetic metals and some other magnets set the film's thinning and inner displacements and each slab's far face, which DFT holds as they are. r²SCAN+rVV10 in our DFT code (PAW, 480 eV, dipole correction) relaxed up to 6 Å on each side of the interface, and the same atoms of each slab alone, for up to three pairs of endings. The values are those of the pair with the highest work of separation less the cost of its two cuts, which is the potential's less what the bare slabs gain in DFT.", "check_against_measurements": {"summary": "The works were compared with published values for 30 pairs. The 6 pairs of solid elements, whose values rest on estimated surface energies, were 0.27 J/m² off (root mean square), but the 24 of a metal on a carbide, nitride or boride, mostly measured as liquid drops and then raised by 28% (the median by which the solid metals' calculated surface energies exceed their liquids' measured surface tensions), were 1.3 J/m² too high on average, and their differences hardly beat predicting none (1.15 against 1.26 J/m²). The work functions of 41 faces, nearly all of elements, were 0.31 eV off, and 0.11 eV too low on average. Works between other compounds, and the distance, are unchecked. About a fifth of the library was added after this comparison: most of its magnets, ordered alloys and semimetals, every crystal of over 24 atoms, and those with Pr, Nd or a noble gas.", "properties": {"work of separation": {"bar": "missed, with an error in a change of 1.18 J/m², against a bar of 0.45 and 1.44 for predicting no change", "least_change_taken_as_resolved": "1.45 J/m²"}, "contact potential": {"bar": "missed, with an error in a change of 0.41 eV, against a bar of 0.30 and 0.82 for predicting no change", "least_change_taken_as_resolved": "0.45 eV"}}}, "warnings": ["Nothing tests how far the two crystals would react in time, or whether this interface could be grown. Other faces, endings or oxygen contents can give very different values."], "substrate": {"formula": "NiB", "space_group": "Cmcm", "lattice_lengths_A": [2.908, 7.304, 2.959], "face": "(010)", "cells_in_the_ending": 1, "outer_planes_before_relaxing": "Ni, B at 0.6 Å, B at 1.6 Å, Ni at 2.1 Å", "on_the_relaxed_bare_face": "each element's outermost atom lies at a depth of 0.0 Å for Ni and 0.4 Å for B", "bare_work_function_eV": 5.16}, "film": {"formula": "Sc3InN", "space_group": "Pm-3m", "lattice_lengths_A": [4.453, 4.453, 4.453], "face": "(100)", "cells_in_the_ending": 1, "outer_planes_before_relaxing": "Sc₂N, ScIn at 2.2 Å", "on_the_relaxed_bare_face": "each element's outermost atom lies at a depth of 0.0 Å for Sc, 0.1 Å for N and 2.3 Å for In", "note": "The lattice lengths are the unstrained crystal's, and the bare levels the strained film's.", "bare_work_function_eV": 3.36}, "fit": "4 cells of Sc₃InN(100) on 9 of NiB(010), with [001] along [100], in 77.4 Å² and 168 atoms; the film is strained by −0.3% and −2.1% in the plane and +1.0% along its normal", "values": {"work_of_separation_J_per_m2": 2.72, "shortest_distance_across_A": 2.27, "contact_potential_eV": -1.8}, "standard_errors": {}, "definitions": {"work_of_separation_J_per_m2": "The energy to part the interface into two relaxed slabs, with the film still strained.", "shortest_distance_across_A": "The shortest distance between an atom of the substrate and one of the film.", "contact_potential_eV": "The film's work function less the substrate's, on the bare faces that join."}, "search": ["the learned potential PET-MAD, with D3's dispersion, relaxed 32 placings of 2 pairs of endings, and has a work of separation of 3.05 J/m² for this one", "NiB ends, before relaxing and in one cell of its face, in Ni, B at 0.6 Å, B at 1.6 Å, Ni at 2.1 Å", "Sc₃InN ends, before relaxing and in one cell of its face, in Sc₂N, ScIn at 2.2 Å"], "other_endings": ["in the same DFT with Sc₃InN ending in ScIn, Sc₂N at 2.2 Å, which ranks 0.40 J/m² behind: contact potential −1.54 eV and work of separation 2.32 J/m², with a bare work function of 3.62 eV for Sc₃InN and In–Ni nearest across (its joined cell's furthest atom, of In, moved 0.45 Å)"], "bonding": "shortest distance across 2.27 Å (N–Ni, the film's atom first); contacts within 1.17 times their covalent radii and 0.7 Å of both atoms' shortest: N–Ni 2.6 per nm² at 2.27 Å, Sc–Ni 22.0 per nm² at 2.42–3.04 Å, Sc–B 9.0 per nm² at 2.62–2.85 Å", "structure": {"cell_A": [[8.724, 0.0, 0.0], [0.0, 8.877, 0.0], [0.0, 0.0, 35.84]], "symbols": "Ni B B Ni Ni B B Ni Ni B B Ni Ni B B Ni Ni B B Ni Ni B B Ni Ni B B Ni Ni B B Ni Ni B B Ni Ni B B Ni Ni B B Ni Ni B B Ni Ni B B Ni Ni B B Ni Ni B B Ni Ni B B Ni Ni B B Ni Ni B B Ni Ni B B Ni Ni B B Ni Ni B B Ni Ni B B Ni Ni B B Ni Ni B B Ni Ni B B Ni Ni B B Ni Ni B B Ni Sc In Sc Sc N Sc In Sc Sc N Sc In Sc Sc N Sc In Sc Sc N Sc In Sc Sc N Sc In Sc Sc N Sc In Sc Sc N Sc In Sc Sc N Sc In Sc Sc N Sc In Sc Sc N Sc In Sc Sc N Sc In Sc Sc N", "substrate_atoms": 108, "positions_from_the_learned_potential_A": [[2.91, 0.74, 6.55], [1.45, 2.22, 6.96], [1.45, 0.74, 7.99], [8.72, 2.22, 8.6], [1.45, 0.74, 10.09], [0.0, 2.22, 10.65], [0.01, 0.74, 11.65], [1.46, 2.22, 12.23], [2.88, 0.73, 13.74], [1.45, 2.22, 14.4], [1.46, 0.7, 15.39], [8.67, 2.21, 15.9], [2.91, 3.7, 6.55], [1.45, 5.18, 6.96], [1.45, 3.7, 7.99], [8.72, 5.18, 8.6], [1.45, 3.7, 10.09], [0.0, 5.18, 10.65], [0.01, 3.7, 11.65], [1.46, 5.16, 12.21], [2.88, 3.71, 13.74], [1.45, 5.18, 14.37], [1.45, 3.74, 15.39], [8.55, 5.38, 15.72], [2.91, 6.66, 6.55], [1.45, 8.14, 6.96], [1.45, 6.66, 7.99], [8.72, 8.14, 8.6], [1.45, 6.66, 10.09], [0.0, 8.14, 10.65], [8.72, 6.66, 11.64], [1.46, 8.16, 12.21], [2.91, 6.66, 13.65], [1.45, 8.13, 14.37], [1.46, 6.66, 15.35], [8.55, 7.93, 15.72], [5.82, 0.74, 6.55], [4.36, 2.22, 6.96], [4.36, 0.74, 7.99], [2.91, 2.22, 8.6], [4.36, 0.74, 10.09], [2.91, 2.22, 10.65], [2.9, 0.74, 11.65], [4.34, 2.22, 12.2], [5.82, 0.73, 13.69], [4.3, 2.22, 14.24], [4.29, 0.75, 15.29], [2.96, 2.22, 15.89], [5.82, 3.7, 6.55], [4.36, 5.18, 6.96], [4.36, 3.7, 7.99], [2.91, 5.18, 8.6], [4.36, 3.7, 10.09], [2.91, 5.18, 10.65], [2.9, 3.7, 11.65], [4.36, 5.16, 12.21], [5.82, 3.7, 13.69], [4.47, 5.2, 14.3], [4.29, 3.69, 15.29], [3.09, 5.39, 15.72], [5.82, 6.66, 6.55], [4.36, 8.14, 6.96], [4.36, 6.66, 7.99], [2.91, 8.14, 8.6], [4.36, 6.66, 10.09], [2.91, 8.14, 10.65], [2.91, 6.66, 11.64], [4.36, 8.15, 12.21], [5.82, 6.66, 13.64], [4.47, 8.11, 14.29], [4.82, 6.66, 15.49], [3.08, 7.94, 15.72], [0.0, 0.74, 6.55], [7.27, 2.22, 6.96], [7.27, 0.74, 7.99], [5.81, 2.22, 8.6], [7.27, 0.74, 10.09], [5.82, 2.22, 10.65], [5.82, 0.74, 11.64], [7.29, 2.22, 12.2], [0.03, 0.73, 13.74], [7.34, 2.22, 14.24], [7.34, 0.75, 15.29], [5.81, 2.22, 15.62], [0.0, 3.7, 6.55], [7.27, 5.18, 6.96], [7.27, 3.7, 7.99], [5.81, 5.18, 8.6], [7.27, 3.7, 10.09], [5.82, 5.18, 10.65], [5.82, 3.69, 11.64], [7.28, 5.16, 12.21], [0.03, 3.7, 13.74], [7.16, 5.2, 14.29], [7.35, 3.68, 15.29], [5.82, 4.81, 16.03], [0.0, 6.66, 6.55], [7.27, 8.14, 6.96], [7.27, 6.66, 7.99], [5.81, 8.14, 8.6], [7.27, 6.66, 10.09], [5.82, 8.14, 10.65], [5.82, 6.66, 11.62], [7.28, 8.15, 12.21], [0.0, 6.66, 13.64], [7.16, 8.11, 14.29], [6.82, 6.65, 15.48], [5.81, 8.5, 16.03], [1.47, 8.87, 29.29], [8.01, 2.21, 29.21], [1.47, 2.21, 27.1], [8.01, 8.87, 27.1], [1.47, 8.87, 27.08], [1.47, 8.87, 24.86], [8.01, 2.21, 24.82], [1.47, 2.21, 22.62], [8.01, 8.87, 22.62], [1.47, 8.87, 22.62], [1.47, 8.84, 20.39], [8.0, 2.21, 20.37], [1.47, 2.21, 18.06], [8.08, 0.11, 17.91], [1.47, 0.02, 18.39], [5.83, 8.87, 29.29], [3.65, 2.21, 29.21], [5.83, 2.21, 27.1], [3.65, 8.87, 27.1], [5.83, 8.87, 27.08], [5.83, 8.87, 24.86], [3.65, 2.21, 24.82], [5.83, 2.21, 22.62], [3.65, 8.87, 22.62], [5.83, 8.87, 22.62], [5.83, 8.85, 20.32], [3.66, 2.21, 20.37], [5.84, 2.21, 18.02], [3.58, 0.11, 17.92], [5.83, 8.87, 18.21], [1.47, 4.43, 29.29], [8.01, 6.65, 29.21], [1.47, 6.65, 27.1], [8.01, 4.43, 27.1], [1.47, 4.43, 27.08], [1.47, 4.43, 24.86], [8.01, 6.65, 24.82], [1.47, 6.65, 22.62], [8.01, 4.43, 22.62], [1.47, 4.43, 22.62], [1.47, 4.46, 20.4], [8.0, 6.65, 20.32], [1.47, 6.65, 17.92], [8.08, 4.32, 17.91], [1.47, 4.4, 18.39], [5.83, 4.43, 29.29], [3.65, 6.65, 29.21], [5.83, 6.65, 27.1], [3.65, 4.43, 27.1], [5.83, 4.43, 27.08], [5.83, 4.43, 24.86], [3.65, 6.65, 24.82], [5.83, 6.65, 22.62], [3.65, 4.43, 22.62], [5.83, 4.43, 22.62], [5.83, 4.46, 20.32], [3.66, 6.65, 20.32], [5.83, 6.65, 17.95], [3.58, 4.32, 17.91], [5.83, 4.43, 18.21]], "relaxed_positions_A": [[2.91, 0.74, 6.55], [1.45, 2.22, 6.96], [1.45, 0.74, 7.99], [8.72, 2.22, 8.6], [1.45, 0.74, 10.09], [0.0, 2.22, 10.65], [0.01, 0.74, 11.66], [1.45, 2.22, 12.23], [2.86, 0.74, 13.76], [1.45, 2.22, 14.46], [1.45, 0.71, 15.46], [8.62, 2.22, 15.94], [2.91, 3.7, 6.55], [1.45, 5.18, 6.96], [1.45, 3.7, 7.99], [8.72, 5.18, 8.6], [1.45, 3.7, 10.09], [0.0, 5.18, 10.65], [0.01, 3.7, 11.66], [1.45, 5.17, 12.22], [2.86, 3.7, 13.76], [1.46, 5.17, 14.4], [1.45, 3.72, 15.46], [8.55, 5.37, 15.76], [2.91, 6.66, 6.55], [1.45, 8.14, 6.96], [1.45, 6.66, 7.99], [8.72, 8.14, 8.6], [1.45, 6.66, 10.09], [0.0, 8.14, 10.65], [8.72, 6.66, 11.66], [1.45, 8.15, 12.22], [2.9, 6.66, 13.68], [1.46, 8.14, 14.4], [1.46, 6.66, 15.37], [8.55, 7.94, 15.76], [5.82, 0.74, 6.55], [4.36, 2.22, 6.96], [4.36, 0.74, 7.99], [2.91, 2.22, 8.6], [4.36, 0.74, 10.09], [2.91, 2.22, 10.65], [2.9, 0.74, 11.66], [4.33, 2.22, 12.22], [5.82, 0.74, 13.68], [4.3, 2.22, 14.27], [4.3, 0.75, 15.3], [3.01, 2.22, 15.94], [5.82, 3.7, 6.55], [4.36, 5.18, 6.96], [4.36, 3.7, 7.99], [2.91, 5.18, 8.6], [4.36, 3.7, 10.09], [2.91, 5.18, 10.65], [2.9, 3.7, 11.66], [4.35, 5.16, 12.23], [5.82, 3.69, 13.68], [4.46, 5.19, 14.31], [4.3, 3.69, 15.3], [3.08, 5.37, 15.76], [5.82, 6.66, 6.55], [4.36, 8.14, 6.96], [4.36, 6.66, 7.99], [2.91, 8.14, 8.6], [4.36, 6.66, 10.09], [2.91, 8.14, 10.65], [2.91, 6.66, 11.66], [4.35, 8.15, 12.23], [5.82, 6.66, 13.67], [4.46, 8.12, 14.31], [4.78, 6.66, 15.51], [3.08, 7.94, 15.76], [0.0, 0.74, 6.55], [7.27, 2.22, 6.96], [7.27, 0.74, 7.99], [5.81, 2.22, 8.6], [7.27, 0.74, 10.09], [5.82, 2.22, 10.65], [5.82, 0.75, 11.64], [7.31, 2.22, 12.22], [0.05, 0.74, 13.76], [7.33, 2.22, 14.27], [7.33, 0.75, 15.3], [5.82, 2.22, 15.67], [0.0, 3.7, 6.55], [7.27, 5.18, 6.96], [7.27, 3.7, 7.99], [5.81, 5.18, 8.6], [7.27, 3.7, 10.09], [5.82, 5.18, 10.65], [5.82, 3.69, 11.64], [7.28, 5.16, 12.23], [0.05, 3.7, 13.76], [7.17, 5.19, 14.31], [7.33, 3.69, 15.3], [5.82, 4.86, 16.02], [0.0, 6.66, 6.55], [7.27, 8.14, 6.96], [7.27, 6.66, 7.99], [5.81, 8.14, 8.6], [7.27, 6.66, 10.09], [5.82, 8.14, 10.65], [5.82, 6.66, 11.63], [7.28, 8.15, 12.23], [0.01, 6.66, 13.68], [7.17, 8.12, 14.31], [6.86, 6.66, 15.5], [5.82, 8.45, 16.02], [1.46, 8.87, 29.33], [8.0, 2.21, 29.25], [1.47, 2.21, 27.14], [8.01, 8.87, 27.14], [1.46, 8.87, 27.12], [1.46, 8.88, 24.9], [8.0, 2.21, 24.86], [1.46, 2.22, 22.66], [8.0, 8.88, 22.66], [1.46, 8.87, 22.66], [1.46, 8.86, 20.44], [8.0, 2.22, 20.42], [1.46, 2.22, 18.08], [8.05, 0.11, 17.98], [1.46, -0.0, 18.41], [5.82, 8.87, 29.33], [3.64, 2.21, 29.25], [5.83, 2.21, 27.14], [3.64, 8.87, 27.14], [5.82, 8.87, 27.12], [5.83, 8.88, 24.9], [3.64, 2.21, 24.86], [5.83, 2.22, 22.66], [3.64, 8.88, 22.66], [5.82, 8.87, 22.66], [5.82, 8.85, 20.37], [3.65, 2.22, 20.42], [5.83, 2.22, 18.09], [3.6, 0.12, 17.98], [5.82, 8.87, 18.25], [1.46, 4.44, 29.33], [8.0, 6.65, 29.25], [1.47, 6.65, 27.14], [8.01, 4.43, 27.14], [1.46, 4.43, 27.12], [1.46, 4.44, 24.9], [8.0, 6.65, 24.86], [1.46, 6.65, 22.66], [8.0, 4.44, 22.66], [1.46, 4.44, 22.66], [1.46, 4.45, 20.44], [8.0, 6.65, 20.38], [1.46, 6.65, 17.99], [8.05, 4.32, 17.98], [1.46, 4.44, 18.41], [5.82, 4.44, 29.33], [3.64, 6.65, 29.25], [5.83, 6.65, 27.14], [3.64, 4.43, 27.14], [5.82, 4.43, 27.12], [5.83, 4.44, 24.9], [3.64, 6.65, 24.86], [5.83, 6.65, 22.66], [3.64, 4.44, 22.66], [5.82, 4.44, 22.66], [5.82, 4.46, 20.37], [3.65, 6.65, 20.38], [5.82, 6.66, 17.99], [3.6, 4.32, 17.98], [5.82, 4.44, 18.25]], "largest_force_eV_per_A": 0.041}, "run_times": ["structure search with the learned potential PET-MAD and D3 (168 atoms): 274 s on 16 vCPUs (Intel Xeon).", "r²SCAN+rVV10 relaxation of a slab in our DFT code, 5 runs (60 to 168 atoms): 22 to 341 s each on 16 vCPUs (AMD EPYC, Intel Xeon).", "r²SCAN+rVV10 single point of a slab in our DFT code, 5 runs (60 to 168 atoms): 46 to 460 s each on 16 vCPUs (AMD EPYC, Intel Xeon)."]}